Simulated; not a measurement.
{"title": "The residual resistivity of amorphous W60N15O25", "composition, at.%": {"W": 60.0, "N": 15.0, "O": 25.0}, "series": ["The residual resistivity of amorphous W–N–O with W:N about 4:1", "The residual resistivity of amorphous W–N–O with about 25 at.% O"], "method": "The Kubo–Greenwood formula, summed by our own script on the levels and velocities of plane-wave PAW DFT in VASP 6.6.1, in r²SCAN, PBEsol and LDA, all on structures that PBEsol relaxed at 520 eV on 2×2×2 k-points. Each method has one self-consistent run on each cell, on 8 other inequivalent k-points, at 400 eV, with a Gaussian smearing of 0.1 eV and the PBE PAW datasets N, O and W. The runs have no spin, and no moments were tried. A periodic cell conducts perfectly by itself, so each one's conductivity, as a mean over directions, was summed with an added scattering rate η of 0.1 to 0.5 eV (a Lorentzian's half width), and fitted to 1/(ρ + aη) + cη. The result is the cells' mean ρ, and the extrapolation is our own. The atoms are at rest, so it leaves out phonons, as well as grain boundaries, surfaces, spin–orbit coupling and localisation beyond the cell.", "structures found by": "Three glasses of 140 atoms in a cube were quenched on the learned potential PET-MAD-XS, which has no spin, with every mass set to 40 u. Each random packing was held at 4200 K for 4 ps, cooled to 1260 K at a fixed volume, in 20 ps, and then further at zero pressure. The learned potential PET-MAD relaxed its atoms, and PBEsol then relaxed those and its volume. That is a far faster quench than any real one, and a deposited film may be less dense, differently ordered, partly crystalline or of several phases.", "our tests": "We haven't tested the size of the glass's cell, or the speed of its quench.", "lab check": "This method missed its lab check on glasses. r²SCAN (or PBEsol, for one with moments) was off by a factor of 1.5 on average, where our limit for passing is 1.35, against the measured resistivities of 14 amorphous alloys of transition metals with Si, Al or N. It was too low for 12 of them, and sevenfold too low for the richest in Si. It also put two of Ti with Si in the wrong order, among three pairs that differ only in composition. All were of two elements, only one had N, and none had Cu, Ru, Rh, Ir, B, C, O or two transition metals.", "doubts": ["Some of these results are doubtful; see the notes after them."], "results": {"r²SCAN": {"the residual resistivity, in µΩ·cm": 282, "the same from each cell alone, µΩ·cm": [284, 271, 291], "the same from η of 0.2 to 0.6 eV, µΩ·cm": 276, "states at the Fermi level, per eV and atom": 0.39}, "PBEsol": {"the residual resistivity, in µΩ·cm": 259, "the same from each cell alone, µΩ·cm": [263, 247, 267], "the same from η of 0.2 to 0.6 eV, µΩ·cm": 254, "states at the Fermi level, per eV and atom": 0.43}, "LDA": {"the residual resistivity, in µΩ·cm": 256, "the same from each cell alone, µΩ·cm": [260, 243, 265], "the same from η of 0.2 to 0.6 eV, µΩ·cm": 251, "states at the Fermi level, per eV and atom": 0.44}}, "the methods' range, as % of their mean": 10, "each element's rough share of the states at the Fermi level within the atoms' spheres, in r²SCAN, %": {"W": 92, "N": 3, "O": 5}, "the relaxed cells, in PBEsol": {"density, g/cm³": 14.7, "shortest and typical distance from an atom of the first element to the nearest of the second, Å": {"N–N": [2.47, 2.91], "N–O": [2.41, 2.62], "N–W": [1.87, 1.99], "O–O": [2.26, 2.52], "O–W": [1.77, 1.97], "W–W": [2.49, 2.62]}}, "the first cell": {"vectors, Å": [[12.255, 0.0, 0.0], [0.0, 12.255, 0.0], [0.0, 0.0, 12.255]], "atoms, Å": [["N", 1.18, 7.82, 0.73], ["N", 10.3, 11.03, 12.02], ["N", 0.86, 11.17, 5.45], ["N", 8.63, 1.77, 10.83], ["N", 0.55, 0.56, 0.16], ["N", 7.14, 6.23, 6.7], ["N", 4.59, 0.65, 9.89], ["N", 4.07, 9.43, 4.58], ["N", 4.75, 7.91, 9.03], ["N", 6.73, 3.56, 4.06], ["N", 5.36, 10.61, 6.79], ["N", 10.0, 9.77, 8.57], ["N", 2.61, 2.89, 10.49], ["N", 9.66, 12.2, 8.75], ["N", 9.6, 7.11, 9.44], ["N", 5.24, 0.44, 4.22], ["N", 10.98, 5.8, 6.35], ["N", 2.89, 11.7, 3.63], ["N", 11.9, 8.92, 4.28], ["N", 8.88, 10.23, 2.22], ["N", 6.93, 3.34, 9.1], ["O", 8.7, 1.95, 7.81], ["O", 6.97, 8.68, 4.06], ["O", 3.57, 10.81, 1.04], ["O", 5.48, 11.98, 11.97], ["O", 7.9, 11.18, 10.33], ["O", 10.32, 10.83, 4.62], ["O", 7.0, 9.76, 0.44], ["O", 2.9, 1.28, 1.3], ["O", 7.83, 7.55, 1.73], ["O", 5.91, 2.42, 11.35], ["O", 6.78, 7.54, 10.96], ["O", 5.06, 8.63, 2.22], ["O", 10.47, 8.02, 1.34], ["O", 2.11, 4.28, 0.47], ["O", 9.31, 8.76, 4.78], ["O", 7.99, 0.31, 0.91], ["O", 6.08, 10.84, 2.7], ["O", 5.43, 1.66, 1.85], ["O", 7.16, 9.36, 8.87], ["O", 8.0, 10.99, 6.25], ["O", 8.99, 9.0, 11.14], ["O", 8.24, 2.39, 2.47], ["O", 6.49, 5.16, 11.46], ["O", 11.49, 10.49, 1.96], ["O", 2.59, 9.0, 2.49], ["O", 3.84, 5.24, 11.12], ["O", 5.09, 9.43, 10.99], ["O", 6.31, 5.0, 2.07], ["O", 7.64, 8.62, 6.48], ["O", 3.42, 6.32, 1.6], ["O", 11.4, 0.88, 2.3], ["O", 3.64, 3.69, 2.7], ["O", 7.48, 1.32, 5.54], ["O", 9.08, 0.25, 3.22], ["O", 6.88, 0.23, 8.04], ["W", 3.46, 1.65, 6.88], ["W", 9.78, 9.9, 6.5], ["W", 11.38, 12.21, 5.89], ["W", 0.97, 1.64, 7.55], ["W", 5.07, 4.61, 3.75], ["W", 2.45, 12.05, 12.21], ["W", 5.22, 6.33, 10.26], ["W", 9.86, 4.74, 4.92], ["W", 1.09, 7.58, 3.87], ["W", 5.62, 2.2, 4.96], ["W", 6.43, 7.75, 7.88], ["W", 8.92, 12.23, 5.06], ["W", 3.48, 4.25, 9.35], ["W", 9.88, 0.29, 10.73], ["W", 10.39, 3.0, 10.48], ["W", 6.33, 1.12, 0.43], ["W", 2.94, 8.48, 5.92], ["W", 5.26, 6.47, 5.65], ["W", 0.15, 0.64, 10.38], ["W", 0.3, 9.44, 6.09], ["W", 7.21, 9.38, 2.27], ["W", 4.07, 9.53, 7.97], ["W", 3.76, 1.19, 3.08], ["W", 0.2, 4.75, 11.9], ["W", 8.12, 4.35, 2.78], ["W", 11.44, 4.23, 7.54], ["W", 9.89, 11.87, 1.46], ["W", 3.26, 8.3, 10.39], ["W", 11.54, 11.19, 8.35], ["W", 11.12, 4.25, 2.31], ["W", 8.96, 2.16, 0.63], ["W", 4.47, 4.04, 6.63], ["W", 1.97, 11.3, 7.32], ["W", 11.54, 2.14, 0.53], ["W", 6.24, 5.07, 8.22], ["W", 8.24, 11.0, 8.25], ["W", 1.78, 0.56, 4.9], ["W", 4.92, 12.16, 8.01], ["W", 7.38, 4.46, 5.72], ["W", 3.68, 7.38, 3.22], ["W", 8.09, 6.06, 10.28], ["W", 2.0, 5.01, 2.5], ["W", 7.48, 5.98, 0.77], ["W", 12.08, 2.65, 5.37], ["W", 0.44, 7.93, 11.03], ["W", 10.75, 7.43, 5.26], ["W", 2.71, 3.15, 4.5], ["W", 5.17, 2.4, 9.36], ["W", 8.8, 3.89, 8.46], ["W", 10.05, 2.05, 3.35], ["W", 1.18, 6.02, 9.27], ["W", 7.13, 9.53, 10.9], ["W", 10.42, 9.17, 3.05], ["W", 3.57, 6.61, 7.88], ["W", 10.93, 9.87, 10.52], ["W", 6.72, 2.2, 7.33], ["W", 9.13, 6.24, 7.52], ["W", 9.59, 6.61, 2.68], ["W", 1.79, 4.18, 7.07], ["W", 4.2, 11.55, 5.36], ["W", 2.6, 1.1, 9.52], ["W", 0.31, 5.15, 4.41], ["W", 12.07, 6.62, 1.47], ["W", 0.71, 3.29, 9.69], ["W", 2.3, 9.35, 0.44], ["W", 8.0, 7.12, 5.02], ["W", 0.58, 2.34, 3.02], ["W", 10.14, 7.42, 11.6], ["W", 4.22, 11.07, 10.43], ["W", 9.69, 4.9, 0.16], ["W", 0.15, 10.85, 0.25], ["W", 1.41, 8.64, 8.36], ["W", 7.7, 3.52, 11.02], ["W", 10.7, 1.58, 8.19], ["W", 4.21, 10.39, 2.84], ["W", 1.68, 10.54, 10.05], ["W", 0.73, 6.69, 6.7], ["W", 11.06, 8.03, 8.37], ["W", 5.81, 9.11, 5.63], ["W", 10.93, 5.55, 9.79], ["W", 1.77, 2.34, 12.2], ["W", 2.82, 5.81, 5.15], ["W", 9.39, 2.34, 5.92], ["W", 2.35, 6.32, 12.09]]}, "notes_on_the_results": {"doubts": ["Its elements have begun to part, on the scale of the whole cell, so the value may depend on the cell's size."]}, "run_times": ["melting and quenching, on the learned potential PET-MAD-XS, 3 runs (140 atoms): 1,542 to 1,566 s each on 4 vCPUs (AMD EPYC).", "relaxations with the learned potential PET-MAD, and not DFT, 3 runs (140 atoms): 39 to 75 s each on 4 vCPUs (AMD EPYC).", "PBEsol relaxation, in VASP, 5 runs (140 atoms): 476 to 2,572 s each on 32 vCPUs (AMD EPYC, Intel Xeon).", "r²SCAN single point with optical matrix elements, in VASP, 3 runs (140 atoms): 817 to 1,310 s each on 32 vCPUs (AMD EPYC, Intel Xeon).", "PBEsol single point with optical matrix elements, in VASP, 3 runs (140 atoms): 475 to 696 s each on 32 vCPUs (AMD EPYC).", "LDA single point with optical matrix elements, in VASP, 3 runs (140 atoms): 418 to 893 s each on 32 vCPUs (AMD EPYC, Intel Xeon)."]}